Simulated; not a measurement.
{"formula": "Na3Pd3Cd2", "space_group": "P-62m", "property": "relaxed structure and formation energy", "method": {"name": "r²SCAN", "program": "dft", "known_error": "On alloys and other crystals with few anions or none in our tests, it missed measured formation enthalpies by 0.05 eV per atom and volumes by 1.5% on average. Its competing phases and elements may have used any of our builds. Put on one zero, their energies agreed within 0.13 meV per atom in nine of ten, but about one magnetic run in fifty ended in another state."}, "notes": ["A learned potential took the relaxation's first steps, and DFT finished it. No distortion of lower symmetry was looked for, except any that an order of spins or orbitals brings, so the crystal may be unstable against one.", "The hull is built from a list of measured and predicted phases of these elements, in the same method. Most of those were relaxed by a learned potential and then loosely by DFT, which in a few left the potential's cell as it was.", "In our tests the cohesive energies of 22 transition metals missed by 0.4 eV per atom on average, and a compound carries its elements' errors in proportion.", "The states at the Fermi level are averaged over about 0.1 eV.", "The formation energy is relative to bcc Na, fcc Pd (ferromagnetic in r²SCAN, unlike the real metal; the moments lower that metal by about 10 meV per Pd atom) and hcp Cd.", "Our list of phases has no other structure of this formula, so none was compared."], "values": {"formation_energy_eV_per_atom": -0.261, "energy_above_hull_meV_per_atom": 19, "cohesive_energy_eV_per_atom": 2.47, "band_gap_eV": 0.0, "states_at_fermi_level_per_eV_per_atom": 0.25, "unenhanced_sommerfeld_coefficient_mJ_per_K2_per_mol_of_atoms": 0.58, "density_g_per_cm3": 6.53, "volume_Å3_per_atom": 19.49, "magnetic_order": "none", "dimensions_of_bonding": 3, "is_polar": false, "nearest_neighbours_Å": {"Pd–Cd": 2.81, "Na–Na": 2.94}, "neighbours": {"Na": "4 Na (2 at 2.94 and 2 at 3.34 Å), 2 Cd at 3.01 Å and 6 Pd (4 at 3.10 and 2 at 3.13 Å)", "Pd": "4 Cd at 2.81 Å, 2 Pd at 2.94 Å and 6 Na (4 at 3.10 and 2 at 3.13 Å)", "Cd": "6 Pd at 2.81 Å, 2 Cd at 2.94 Å and 3 Na at 3.01 Å"}, "lowest_mixture_of_other_formulas": [{"formula": "PdCd", "space_group": "P4/mmm", "share_of_atoms": 0.375, "formation_energy_eV_per_atom": -0.46, "structure_is_from": "the Materials Project"}, {"formula": "Na2Pd3Cd", "space_group": "R-3m", "share_of_atoms": 0.375, "formation_energy_eV_per_atom": -0.286, "structure_is_from": "Alexandria"}, {"formula": "Na", "share_of_atoms": 0.25}], "energy_above_that_mixture_meV_per_atom": 19}, "structure": {"cell": {"a": 7.822, "c": 2.943}, "sites": [["Na", "3f", 0.2464, 0, 0], ["Pd", "3g", 0.6001, 0, 0.5], ["Cd", "2c", "1/3", "2/3", 0]], "relaxed_in": "r²SCAN", "before_relaxation": {"source": "a calculated one from the Alexandria database", "space_group": "P-62m", "cell": {"a": 7.901, "c": 2.979}, "sites": [["Na", "3f", 0.2457, 0, 0], ["Pd", "3g", 0.6021, 0, 0.5], ["Cd", "2c", "1/3", "2/3", 0]]}}, "notes_on_the_results": {"notes": ["The relaxed crystal is itself among the listed phases, one from Alexandria.", "No lower state came from starting with parallel spins."]}, "run_times": {"relaxation_and_ground_state": ["The learned potential PET-MAD, first guess at the structure, which DFT may not use (8 atoms): 13 s on 4 vCPUs (Intel Xeon).", "r²SCAN single point, 5 runs (8 atoms): from 7 s (300 k-points, light settings) to 18 s (72 k-points, spin-polarised) on 4 vCPUs, summing to 61 s.", "r²SCAN relaxation (8 atoms, 325 k-points, 6 steps): 12 s on 4 vCPUs (AMD EPYC).", "r²SCAN relaxation (8 atoms, 833 k-points, 5 steps): 10 s on 16 vCPUs (AMD EPYC).", "r²SCAN single point with band energies (8 atoms, 325 k-points, bands at 156 k-points): 20 s on 4 vCPUs (AMD EPYC).", "Together these used 9.7 vCPU-minutes."]}}